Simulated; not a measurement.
{"formula": "BiCoSnO5", "space_group": "C2/c", "property": "Bader charges", "method": {"name": "r²SCAN+U (U = 2.3 eV on Co), with Bader's analysis of the density", "program": "our DFT code", "known_error": "In our tests on over 100 crystals, our DFT code's and VASP's mean charges of an element differed by 0.01 e in the median, and by about 0.3 e at most, in perchlorates, where our DFT code's match a calculation with all the electrons."}, "notes": ["Sites are numbered by element in the order of the structure's list, and are given only where an element's atoms differ by 0.05 e or more.", "A Bader charge is not an oxidation state: in a salt it's usually smaller, and in an alloy it also counts how the atoms share the space.", "Our own script averages the atoms' charges, and gives any maximum of the density on a bond between two like atoms of a non-metal or metalloid to those atoms.", "The values leave out spin–orbit coupling.", "The remaining notes are on the crystal's structure and ground state.", "In our tests on oxides, the gap in r²SCAN with a U missed measured ones by 0.5 eV on average, and was about as often too wide as too narrow.", "r²SCAN+U can choose the wrong magnetic order, or give one to a crystal that really has none."], "values": {"mean_charges_e": {"Bi": 2.02, "Co": 1.64, "Sn": 2.59, "O": -1.25}, "charges_of_unlike_sites_e": {"O1": -1.29, "O2": -1.26, "O3": -1.23}, "mean_basin_volumes_Å3": {"Bi": 18.1, "Co": 9.8, "Sn": 9.9, "O": 13.8}}, "structure": {"cell": {"a": 6.702, "b": 9.389, "c": 7.379, "beta": 113.16}, "sites": [["Bi", "4e", 0, 0.3247, 0.25], ["Co", "4e", 0, 0.6745, 0.25], ["Sn", "4a", 0, 0, 0], ["O", "4e", 0, 0.0862, 0.25], ["O", "8f", 0.1069, 0.2059, 0.6051], ["O", "8f", 0.1794, 0.4519, 0.931]], "relaxed_in": "r²SCAN+U (U = 2.3 eV on Co)", "starting_structure": "a calculated one from the Alexandria database"}, "ground_state": {"method": "r²SCAN+U", "program": "our DFT code", "energy_above_hull_meV_per_atom": 133, "magnetic_order": "antiferromagnetic"}, "run_times": {"this_property": ["Our DFT code, r²SCAN+U single point with Bader charges (32 atoms, 96 k-points, spin-polarised): 90 s on 16 vCPUs (AMD EPYC)."]}}